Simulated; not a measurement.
{"material": "TaPt3", "space_group": "Pmmn (59)", "method": "Plane-wave PAW DFT in our DFT code, on a perfect, fully ordered crystal, which may really be disordered, or stable only at another pressure or temperature. The main method, r²SCAN, relaxed it at 0 K within its space group, and searched its primitive cell for a lower electronic or magnetic state. Its Fermi surface is in r²SCAN, PBEsol, LAK (the meta-GGA of Lebeda, Aschebrock and Kümmel), HSE06 and r²SCAN with spin–orbit coupling, all from that structure and any moments, with no further search. Spin–orbit coupling is left out unless it's named. The interpolated bands were cut into sheets at a row of energies, for a thermal mean at 295 K, and Chambers's formula was summed over the electrons' semiclassical orbits on them, without magnetic breakdown. Except in any section on phonons, the scattering isn't calculated. Every state is assumed to have either the same mean free path λ or the same relaxation time, whose size then cancels from the weak-field Hall coefficient.", "definitions": "The Hall tensor R is that of E = (R B) × J, and is negative for electrons. Its mean is a third of its trace. The Hall density is 1/|eR|, from that mean, and counts the carriers only for a single round pocket. ρλ is the resistivity times an equal path, and its mean is that of the mean conductivity. The Hall mobility is the size of the mean R over the mean resistivity, so in an anisotropic metal it mixes directions. It's left out where the anisotropy is extreme, or puts it above the mobility for every choice of axes. The ballistic conductance is per area of the named plane. x lies along a, y in the plane of a and b, and z at right angles to both.", "tests": "Our tests, as shares of a Hall tensor's largest component (or of 0.5e-10 m³/C, if that is more), for assumed scattering: in the main method, finer meshes and sheets moved about 4,000 metals' tensors at 0 K by a median 0.3%, about one in 100 by over 10%, and the worst by 56%. Our own sum over the triangles stands in for the orbits where the usual sheets failed, where ρλ differs over tenfold between directions, or where the tensors at 0 and 295 K lie very far apart. In PBEsol, VASP with BoltzTraP2 repeated 131 cells of up to 8 atoms within a median 2.5% for equal paths and 5% for equal times, though a tenth were over about 20% off, and the worst 73%. The finer settings moved the mean transverse magnetoresistance at 100 T nm by a median 0.3% of itself and up to 20%, where it's over 0.001%. HSE06's k-mesh is twice as coarse as the others', and neither it nor the phonons' meshes were tested.", "lab_check": "Our Hall coefficients missed their lab check, which was fixed beforehand for equal paths. In 15 nonmagnetic compounds at room temperature, two of them silicides and none an aluminide, the main method's differed from the measured ones by a median 59%, with one sign wrong, and 5 of 14 elements' signs were wrong too. For equal times the compounds' differed by 57%, with no sign wrong. With the phonons' own scattering they differed by 39%, with no sign wrong, in the 14 that gave a value. Most of the measurements are of films or were read off figures, and three doubtful ones were left out. Other studies of three of our worst misses, which we looked for only afterwards, differ from those used by up to tenfold and lie nearer to ours, so these figures may overstate our errors up to twofold.", "series": ["The Pt–Ta system: Hall coefficients"], "doubts": ["Some of these results are doubtful; see the notes after them."], "with_the_phonons'_scattering": {"method": "The linearised Boltzmann equation was solved at 295 K, at each functional's own 0 K lattice and without spin–orbit coupling, with harmonic phonons and their couplings from density-functional perturbation theory. It leaves out thermal expansion, anharmonicity, defects and all other scattering. The mean free path is ρλ over the resistivity, averaged over three axes.", "by_method": {"r²SCAN": {"Hall_coefficient_1e-10_m3_C": {"field along a": 13.1, "field along b": 7.0, "field along c": 4.7, "mean": 8.28}, "resistivity_uohm_cm": {"along a": 25.3, "along b": 27.7, "along c": 67.1, "mean": 33.1}, "mean_free_path_nm": 4.7, "Hall_mobility_cm2_V_s": 25.0, "cell_lengths_A": [4.586, 5.564, 4.893]}}, "the_resistivity's_lab_check": "This method missed its lab check. At room temperature the main method differed from the measured phonon-limited resistivities of 10 compounds by a factor of 1.6 on average (7 too low). Studies of one compound can differ by 70%. It differed from 16 less certain values, most of which include defects' resistance, by a factor of 1.9 on average (15 too low)."}, "Hall_coefficient_at_295_K_for_assumed_scattering_1e-10_m3_C": {"r²SCAN": {"equal_mean_free_paths": {"field along a": 3.4, "field along b": 1.56, "field along c": 1.08, "mean": 2.01}, "equal_relaxation_times": {"field along a": 8.1, "field along b": 3.54, "field along c": 2.5, "mean": 4.71}}, "PBEsol": {"equal_mean_free_paths": {"field along a": 3.1, "field along b": 2.77, "field along c": 1.49, "mean": 2.45}, "equal_relaxation_times": {"field along a": 7.71, "field along b": 4.17, "field along c": 2.68, "mean": 4.86}}, "LAK": {"equal_mean_free_paths": {"field along a": 3.74, "field along b": -0.683, "field along c": 0.712, "mean": 1.26}, "equal_relaxation_times": {"field along a": 7.52, "field along b": 1.67, "field along c": 2.06, "mean": 3.75}}, "HSE06": {"equal_mean_free_paths": {"field along a": 4.82, "field along b": -0.203, "field along c": 1.28, "mean": 1.97}, "equal_relaxation_times": {"field along a": 7.56, "field along b": 1.66, "field along c": 2.31, "mean": 3.84}}, "r²SCAN with spin–orbit coupling": {"equal_mean_free_paths": {"field along a": 5.23, "field along b": 1.46, "field along c": 1.78, "mean": 2.83}, "equal_relaxation_times": {"field along a": 11.4, "field along b": 3.88, "field along c": 3.52, "mean": 6.26}}}, "its_mean_for_equal_paths": {"sign": "All 5 methods with a value have it positive, though they share that assumption.", "range_across_methods_1e-10_m3_C": 1.57, "as_percent_of_their_mean_size": 75.0}, "from_that_mean": {"r²SCAN": {"sign": "as of holes", "Hall_density_1e22_per_cm3": 3.1, "Hall_density_per_atom": 0.484, "Hall_mobility_for_each_nm_of_path_cm2_V_s": 1.27}, "PBEsol": {"sign": "as of holes", "Hall_density_1e22_per_cm3": 2.55, "Hall_density_per_atom": 0.397, "Hall_mobility_for_each_nm_of_path_cm2_V_s": 1.58}, "LAK": {"sign": "as of holes", "Hall_density_1e22_per_cm3": 4.97, "Hall_density_per_atom": 0.776, "Hall_mobility_for_each_nm_of_path_cm2_V_s": 0.78}, "HSE06": {"sign": "as of holes", "Hall_density_1e22_per_cm3": 3.17, "Hall_density_per_atom": 0.495, "Hall_mobility_for_each_nm_of_path_cm2_V_s": 1.17}, "r²SCAN with spin–orbit coupling": {"sign": "as of holes", "Hall_density_1e22_per_cm3": 2.21, "Hall_density_per_atom": 0.345, "Hall_mobility_for_each_nm_of_path_cm2_V_s": 1.53}}, "by_band_in_r²SCAN_for_equal_paths": {"about": "The bands near the Fermi level, upwards in energy, but for those with next to no part. Two that a screw axis sticks together on a face of the zone count as one.", "bands": [{"percent_of_the_conductivity": 3.6, "part_of_the_mean_Hall_coefficient_1e-10_m3_C": 0.917}, {"percent_of_the_conductivity": 91.8, "part_of_the_mean_Hall_coefficient_1e-10_m3_C": 2.49}, {"percent_of_the_conductivity": 4.6, "part_of_the_mean_Hall_coefficient_1e-10_m3_C": -1.39}]}, "magnetoresistance": {"about": "The rise of the resistivity in a field, in % and to no finer than 0.001, for equal paths. It depends only on the field times the path. A mean is over fields and currents along x, y and z. These values have no lab check.", "transverse_mean": {"r²SCAN": {"100 T nm": 1.3, "1000 T nm": 37.0}, "PBEsol": {"100 T nm": 1.3, "1000 T nm": 38.0}, "LAK": {"100 T nm": 1.1, "1000 T nm": 34.0}, "HSE06": {"100 T nm": 1.2, "1000 T nm": 35.0}, "r²SCAN with spin–orbit coupling": {"100 T nm": 1.2, "1000 T nm": 33.0}}, "longitudinal_mean": {"r²SCAN": {"100 T nm": 0.55, "1000 T nm": 12.0}, "PBEsol": {"100 T nm": 0.58, "1000 T nm": 13.0}, "LAK": {"100 T nm": 0.43, "1000 T nm": 11.0}, "HSE06": {"100 T nm": 0.41, "1000 T nm": 9.9}, "r²SCAN with spin–orbit coupling": {"100 T nm": 0.31, "1000 T nm": 7.2}}, "in_r²SCAN_at_100_T_nm": {"field along x": {"current along x": 0.4, "current along y": 0.67, "current along z": 1.8}, "field along y": {"current along x": 0.99, "current along y": 0.34, "current along z": 2.0}, "field along z": {"current along x": 1.3, "current along y": 0.93, "current along z": 0.91}}}, "Fermi_surface": {"r²SCAN": {"rho_lambda_1e-16_ohm_m2": {"along a": 12.9, "along b": 12.8, "along c": 29.7, "mean": 15.9}, "mean_speed_1e5_m_s": 4.63, "ballistic_conductance_1e15_S_m2": {"(001)": 0.284, "(100)": 0.537, "(010)": 0.553, "(110)": 0.523, "(101)": 0.466, "(011)": 0.438, "(111)": 0.472}}, "PBEsol": {"rho_lambda_1e-16_ohm_m2": {"along a": 12.9, "along b": 12.5, "along c": 28.5, "mean": 15.6}, "mean_speed_1e5_m_s": 4.17, "ballistic_conductance_1e15_S_m2": {"(001)": 0.294, "(100)": 0.541, "(010)": 0.56, "(110)": 0.533, "(101)": 0.471, "(011)": 0.448, "(111)": 0.482}}, "LAK": {"rho_lambda_1e-16_ohm_m2": {"along a": 12.9, "along b": 13.2, "along c": 29.9, "mean": 16.1}, "mean_speed_1e5_m_s": 4.94, "ballistic_conductance_1e15_S_m2": {"(001)": 0.28, "(100)": 0.535, "(010)": 0.542, "(110)": 0.514, "(101)": 0.465, "(011)": 0.429, "(111)": 0.464}}, "HSE06": {"rho_lambda_1e-16_ohm_m2": {"along a": 13.6, "along b": 13.4, "along c": 33.3, "mean": 16.8}, "mean_speed_1e5_m_s": 5.67, "ballistic_conductance_1e15_S_m2": {"(001)": 0.259, "(100)": 0.518, "(010)": 0.532, "(110)": 0.493, "(101)": 0.436, "(011)": 0.415, "(111)": 0.442}}, "r²SCAN with spin–orbit coupling": {"rho_lambda_1e-16_ohm_m2": {"along a": 15.4, "along b": 14.6, "along c": 34.4, "mean": 18.4}, "mean_speed_1e5_m_s": 4.15, "ballistic_conductance_1e15_S_m2": {"(001)": 0.24, "(100)": 0.447, "(010)": 0.479, "(110)": 0.451, "(101)": 0.399, "(011)": 0.378, "(111)": 0.407}}}, "at_0_K": {"Hall_coefficient_1e-10_m3_C": {"r²SCAN": {"equal_mean_free_paths": {"field along a": 3.07, "field along b": 2.23, "field along c": 1.03, "mean": 2.11}, "equal_relaxation_times": {"field along a": 8.64, "field along b": 4.08, "field along c": 2.51, "mean": 5.08}}}, "largest_change_of_a_component_with_finer_meshes_and_sheets_in_r²SCAN": {"equal_mean_free_paths": {"1e-10_m3_C": 0.006, "percent_of_the_largest_component": 0.2}, "equal_relaxation_times": {"1e-10_m3_C": 0.014, "percent_of_the_largest_component": 0.2}}}, "copper_calculated_likewise": {"Hall_coefficient_at_295_K_1e-10_m3_C": {"with_the_phonons'_scattering": {"r²SCAN": -0.399, "PBEsol": -0.389, "RPBE": -0.477}, "equal_mean_free_paths": {"r²SCAN": -0.357, "PBEsol": -0.358, "LAK": -0.35, "HSE06": -0.375}, "equal_relaxation_times": {"r²SCAN": -0.452, "PBEsol": -0.453, "LAK": -0.444, "HSE06": -0.472}}, "transverse_magnetoresistance_at_100_T_nm_percent": {"r²SCAN": 0.027, "PBEsol": 0.027, "LAK": 0.027, "HSE06": 0.028}}, "structure_in_r²SCAN": {"conventional_cell": {"lengths_A": [4.586, 5.5644, 4.8931], "angles_deg": [90.0, 90.0, 90.0]}, "primitive_vectors_A": [[4.586, 0.0, 0.0], [0.0, 5.5644, 0.0], [0.0, 0.0, 4.8931]], "fractional_sites": [["Ta", 0.0, 0.0, 0.1597], ["Ta", 0.5, 0.5, 0.8403], ["Pt", 0.0, 0.5, 0.1581], ["Pt", 0.5, 0.0, 0.8419], ["Pt", 0.0, 0.7499, 0.6658], ["Pt", 0.0, 0.2501, 0.6658], ["Pt", 0.5, 0.2499, 0.3342], ["Pt", 0.5, 0.7501, 0.3342]]}, "notes_on_the_results": {"doubts": ["In HSE06 the program warned of a possible lower state, with a gap or unpaired spins, though true metals can get that warning too. None was searched for.", "In r²SCAN its ρλ differs 2.3-fold between directions, so a polycrystal's Hall coefficient can lie far from this mean."]}, "run_times": ["r²SCAN relaxation of the crystal, with a search for lower electronic states, in our DFT code (8 atoms): 229 s on 32 vCPUs (AMD EPYC).", "r²SCAN Fermi sheets at 295 K, with their orbits in a magnetic field, in our DFT code (8 atoms): 160 s on 16 vCPUs (AMD EPYC).", "r²SCAN Fermi sheets at 0 K, with their orbits in a magnetic field, in our DFT code, 2 runs (8 atoms): 29 to 118 s each on 16 vCPUs (AMD EPYC, AMD EPYC 9755).", "PBEsol Fermi sheets at 295 K, with their orbits in a magnetic field, in our DFT code (8 atoms): 78 s on 16 vCPUs (AMD EPYC).", "LAK Fermi sheets at 295 K, with their orbits in a magnetic field, in our DFT code (8 atoms): 176 s on 16 vCPUs (Intel Xeon).", "HSE06 Fermi sheets at 295 K, with their orbits in a magnetic field, in our DFT code (8 atoms): 274 s on 16 vCPUs (AMD EPYC).", "r²SCAN with spin–orbit coupling Fermi sheets at 295 K, with their orbits in a magnetic field, in our DFT code (8 atoms): 461 s on 16 vCPUs (Intel Xeon).", "r²SCAN phonons and their Hall coefficient, in our DFT code (8 atoms): 4,024 s on 32 vCPUs (Intel Xeon)."]}